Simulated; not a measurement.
{"material": "amorphous SiO₂/largely crystalline HfO₂ with an oxide layer of 75% Tb and 25% Pr", "family": "dipole layers between amorphous silica and largely crystalline hafnia", "design": {"dopant": "Pr", "codopant": "Tb", "share": 75}, "added_cations_1e14_per_cm2": {"Pr": 1.81, "Tb": 5.44}, "method": "Learned potentials made this structure. NEP89 quenched the two films, and PET-MAD relaxed them, and then, with every mass set to 25 u, melted the middle of the stack at 5000 K, held it at 3200 K for 4.5 ps, cooled it to 1400 K in 9 ps and then to 100 K, and relaxed it. r²SCAN in our DFT code at 500 eV (PAW, Γ point, dipole correction) then relaxed it for up to 12 steps, towards 0.12 eV/Å. Atoms tagged 0 stayed where the potentials put them, and those tagged 2 moved as one body. The undoped stacks' and crystalline oxides' values were calculated beforehand in our DFT code, with the same PAW files. A threshold shift is the vacuum step of a blank, which is the same stack with a layer of HfO₂, less this stack's. The learned potential is poor for open 4f shells, so it melted La in place of Pr, and only the DFT relaxation tells the two apart. There Pr is trivalent, with its 4f electrons held in the core, so their levels are left out of the gap. The learned potential is poor for open 4f shells, so it melted Y in place of Tb, and only the DFT relaxation tells the two apart. There Tb is trivalent, with its 4f electrons held in the core, so their levels are left out of the gap.", "check_against_measurements": "This method missed its check: for six elements, differences between mean shifts were 0.32 V off, where 0.25 was allowed and predicting no change gives 0.44. That supports a large change's direction, and not its size. The other quantities are unchecked. No measured shift was compared for Pr. No measured shift was compared for Tb.", "limits": "There is no silicon channel, gate metal or fixed charge, and the layer was put at the interface by hand. The potentials have no explicit long-range electrostatics. PET-MAD's energies favour large dipoles more than r²SCAN's do, so it probably exaggerates differences between layers. The slab's free faces can set its gap. The melt's height is fixed by an assumed volume for each oxide, which the added thickness mostly repeats.", "note": "This is one small glass. Its step scatters from glass to glass by 0.6 to 1.2 V, depending on the layer, so only the mean of many is a prediction. A state's shares are as our DFT code divides it among the atoms, and another division would give other shares.", "caution": "Some of these results are doubtful; see the notes after them.", "zero_of_the_shifts": "The blank only adds HfO₂ to HfO₂, which should shift nothing, yet its vacuum step lies 0.26 ± 0.05 V from that of the stack with no layer, for an unknown cause. So the zero of these shifts is unsure by about that much, and those from the blank were mostly more negative than the measured ones.", "threshold_shift_of_all_cells_V": {"mean": -0.464, "standard_error": 0.074, "cells": 128, "mean_from_the_stack_with_no_layer": -0.199}, "r2SCAN": {"vacuum_step_hafnia_less_silica_eV": -1.403, "slab_gap_eV": 4.072, "highest_filled_state_shares": {"O": 0.94, "Si": 0.0, "Hf": 0.04, "Tb": 0.01, "Pr": 0.01}, "lowest_empty_state_shares": {"O": 0.39, "Si": 0.0, "Hf": 0.6, "Tb": 0.0, "Pr": 0.0}, "threshold_shift_V": 0.387, "largest_force_left_eV_per_angstrom": 0.074, "dopants": {"Pr": {"effective_coordination_number": 5.27, "oxygen_bond_angstrom": 2.381, "share_of_its_oxygens_on_Si": 0.33, "share_of_its_oxygens_on_Hf": 0.78}, "Tb": {"effective_coordination_number": 5.46, "oxygen_bond_angstrom": 2.276, "share_of_its_oxygens_on_Si": 0.52, "share_of_its_oxygens_on_Hf": 0.63}}, "Si_O_Si_bridges": 41, "oxygens_on_one_Si": 14, "O_O_bonds": 0}, "structure_from_the_learned_potentials": {"cell_angstrom": [10.5, 10.5, 30.0], "elements": "O Si O O O Si Si Si Si O O Si O O O O Si O O O O O O Si O Si O O O O O Si O O O O Si O O Si O O Si O Si Si O O O Si Si Si Si O Si Si O Si O O O Si Si O O O O O O O O O O Hf O O O Hf Hf Hf O O O Hf O O O O Hf Hf Hf Hf O Hf Hf O O O O O Hf Hf O O O Hf Hf Hf O O O O O O O Hf O O O O O O O Hf O O Hf Hf Hf O O Hf O O O O Hf O O O O O O Hf Tb O O O Tb Tb O Tb O O O Tb O O Tb Pr O O Pr O", "tags": "10011101111111000001100011010111011110101011100001010001110100000111000122221112212121111111212211222121222122221112111221121212211122112211221211111111111111111111", "positions_angstrom": [[3.879, 0.81, 11.895], [4.524, 10.298, 6.14], [1.972, 4.996, 6.686], [2.908, 10.432, 9.766], [1.516, 4.552, 10.681], [3.666, 3.66, 12.784], [3.104, 3.962, 7.256], [9.765, 6.463, 12.392], [5.22, 10.296, 11.737], [1.809, 9.957, 12.375], [0.344, 6.982, 19.523], [9.044, 1.584, 13.987], [2.198, 3.118, 13.177], [7.15, 5.338, 10.907], [4.598, 0.019, 7.778], [3.506, 0.895, 5.477], [0.924, 6.164, 7.151], [7.426, 4.479, 6.533], [9.435, 8.549, 8.85], [1.07, 8.328, 10.585], [6.493, 0.75, 11.513], [1.912, 10.171, 7.081], [0.801, 6.593, 8.72], [9.848, 1.529, 6.484], [8.212, 6.696, 12.945], [3.24, 4.4, 16.855], [3.828, 8.836, 5.916], [7.658, 2.772, 10.422], [4.62, 3.964, 6.589], [0.21, 7.732, 12.963], [3.711, 6.133, 10.694], [10.459, 7.548, 9.697], [3.237, 8.404, 8.434], [4.656, 2.815, 13.761], [5.581, 6.872, 12.424], [2.896, 7.666, 12.594], [2.403, 0.479, 11.181], [7.57, 10.186, 7.733], [6.578, 4.563, 13.332], [2.565, 8.672, 6.96], [8.869, 1.588, 12.326], [9.697, 3.078, 6.891], [6.857, 5.844, 12.436], [5.267, 9.712, 13.218], [3.997, 6.521, 12.232], [2.15, 1.126, 6.36], [9.974, 0.565, 7.797], [9.91, 5.659, 6.767], [6.497, 2.114, 7.12], [3.046, 4.69, 10.288], [7.138, 0.727, 6.55], [7.895, 1.315, 11.048], [8.919, 4.444, 7.239], [8.658, 4.427, 8.857], [4.135, 9.626, 9.063], [7.336, 4.221, 9.774], [5.141, 9.395, 10.333], [1.508, 8.382, 12.148], [6.092, 4.233, 8.735], [1.299, 1.546, 10.899], [2.488, 2.455, 7.255], [8.942, 10.105, 8.615], [6.124, 3.7, 7.192], [1.508, 7.546, 6.477], [8.492, 1.073, 5.705], [10.351, 5.091, 12.968], [8.656, 0.286, 10.064], [9.649, 6.648, 10.779], [3.309, 4.565, 8.721], [6.03, 0.002, 5.604], [0.724, 1.404, 5.627], [3.942, 3.6, 11.181], [3.421, 2.941, 22.706], [5.171, 4.058, 22.987], [10.425, 5.468, 22.505], [5.165, 5.429, 24.456], [10.312, 4.273, 18.692], [6.85, 10.485, 20.233], [6.632, 6.207, 20.463], [6.924, 1.475, 24.096], [6.922, 0.218, 22.514], [10.329, 9.445, 18.728], [1.67, 0.178, 24.468], [6.211, 3.527, 15.018], [6.919, 8.192, 22.697], [5.053, 9.692, 20.868], [2.731, 8.316, 17.854], [1.267, 1.839, 20.615], [3.041, 0.873, 20.622], [1.694, 9.973, 17.373], [10.235, 5.372, 20.44], [1.358, 2.963, 18.841], [3.41, 5.469, 22.505], [7.395, 3.046, 19.694], [8.675, 4.056, 22.99], [8.668, 5.431, 24.457], [3.375, 2.79, 19.466], [5.403, 4.314, 20.862], [8.677, 0.179, 24.466], [5.172, 0.179, 24.47], [5.169, 9.309, 22.997], [8.488, 4.858, 17.218], [3.418, 0.217, 22.513], [7.889, 2.429, 14.776], [10.424, 2.942, 22.707], [3.415, 6.72, 24.09], [1.672, 4.059, 22.993], [10.377, 0.288, 20.225], [10.423, 0.219, 22.509], [10.418, 8.193, 22.7], [5.175, 2.622, 24.516], [1.664, 7.872, 24.52], [8.695, 4.01, 20.929], [6.843, 8.077, 19.489], [0.634, 8.755, 16.169], [3.423, 1.472, 24.096], [3.706, 5.245, 13.201], [2.588, 5.404, 15.786], [2.132, 3.163, 16.907], [1.674, 2.621, 24.523], [5.17, 7.869, 24.518], [3.035, 0.408, 16.201], [5.695, 1.414, 15.786], [6.917, 6.722, 24.086], [1.644, 4.483, 20.763], [6.914, 5.468, 22.501], [3.606, 4.923, 20.25], [8.67, 9.31, 22.993], [10.424, 1.47, 24.097], [7.79, 2.845, 17.713], [8.981, 6.824, 17.579], [8.963, 8.023, 19.178], [6.926, 2.942, 22.703], [8.665, 7.871, 24.517], [4.691, 3.746, 16.627], [8.628, 6.664, 20.685], [1.668, 9.31, 22.994], [3.417, 8.192, 22.706], [0.7, 1.185, 18.263], [7.182, 5.052, 18.961], [1.668, 5.43, 24.467], [8.673, 2.622, 24.523], [8.711, 9.501, 20.819], [10.418, 6.723, 24.09], [4.556, 1.576, 17.713], [10.429, 2.369, 14.079], [5.9, 1.797, 20.052], [7.9, 9.173, 16.772], [7.654, 0.754, 16.585], [4.122, 0.7, 14.342], [7.093, 5.056, 15.918], [0.979, 4.116, 14.819], [3.002, 5.149, 18.313], [1.693, 9.837, 20.87], [8.945, 0.144, 14.703], [4.627, 8.649, 18.941], [8.539, 1.342, 19.913], [10.083, 5.126, 16.024], [0.384, 3.157, 11.804], [1.112, 6.711, 17.313], [4.619, 6.669, 20.04], [3.342, 0.113, 18.836], [9.018, 8.263, 15.28], [6.096, 10.466, 18.307]]}, "structure_after_r2SCAN": {"cell_angstrom": [10.5, 10.5, 30.0], "elements": "O Si O O O Si Si Si Si O O Si O O O O Si O O O O O O Si O Si O O O O O Si O O O O Si O O Si O O Si O Si Si O O O Si Si Si Si O Si Si O Si O O O Si Si O O O O O O O O O O Hf O O O Hf Hf Hf O O O Hf O O O O Hf Hf Hf Hf O Hf Hf O O O O O Hf Hf O O O Hf Hf Hf O O O O O O O Hf O O O O O O O Hf O O Hf Hf Hf O O Hf O O O O Hf O O O O O O Hf Tb O O O Tb Tb O Tb O O O Tb O O Tb Pr O O Pr O", "tags": "10011101111111000001100011010111011110101011100001010001110100000111000122221112212121111111212211222121222122221112111221121212211122112211221211111111111111111111", "positions_angstrom": [[3.874, 0.87, 11.856], [4.524, 10.298, 6.14], [1.972, 4.996, 6.686], [2.902, 10.452, 9.742], [1.452, 4.651, 10.644], [3.59, 3.82, 12.767], [3.104, 3.962, 7.256], [9.711, 6.584, 12.396], [5.194, 10.326, 11.736], [1.732, 10.077, 12.311], [0.212, 7.364, 19.311], [8.92, 1.757, 14.003], [2.12, 3.29, 13.166], [7.16, 5.431, 10.851], [4.598, 0.019, 7.778], [3.506, 0.895, 5.477], [0.924, 6.164, 7.151], [7.426, 4.479, 6.533], [9.435, 8.549, 8.85], [1.058, 8.375, 10.557], [6.475, 0.761, 11.486], [1.912, 10.171, 7.081], [0.801, 6.593, 8.72], [9.848, 1.529, 6.484], [8.154, 6.848, 12.901], [3.132, 4.767, 16.741], [3.828, 8.836, 5.916], [7.632, 2.821, 10.447], [4.62, 3.964, 6.589], [0.158, 7.857, 12.952], [3.627, 6.238, 10.644], [10.465, 7.561, 9.688], [3.237, 8.404, 8.434], [4.599, 2.991, 13.725], [5.542, 7.011, 12.305], [2.863, 7.803, 12.553], [2.401, 0.566, 11.13], [7.57, 10.186, 7.733], [6.513, 4.716, 13.242], [2.565, 8.672, 6.96], [8.802, 1.639, 12.348], [9.697, 3.078, 6.891], [6.819, 5.99, 12.352], [5.226, 9.79, 13.235], [3.952, 6.656, 12.165], [2.15, 1.126, 6.36], [9.974, 0.565, 7.797], [9.91, 5.659, 6.767], [6.497, 2.114, 7.12], [2.986, 4.778, 10.262], [7.138, 0.727, 6.55], [7.871, 1.349, 11.04], [8.919, 4.444, 7.239], [8.658, 4.427, 8.857], [4.135, 9.626, 9.063], [7.331, 4.258, 9.77], [5.114, 9.399, 10.351], [1.46, 8.495, 12.12], [6.092, 4.233, 8.735], [1.356, 1.686, 10.836], [2.488, 2.455, 7.255], [8.942, 10.105, 8.615], [6.124, 3.7, 7.192], [1.508, 7.546, 6.477], [8.492, 1.073, 5.705], [10.275, 5.196, 12.948], [8.657, 0.328, 10.057], [9.635, 6.702, 10.779], [3.309, 4.565, 8.721], [6.03, 0.002, 5.604], [0.724, 1.404, 5.627], [3.876, 3.715, 11.175], [3.264, 3.414, 22.58], [5.014, 4.531, 22.861], [10.267, 5.941, 22.379], [5.007, 5.902, 24.33], [10.162, 4.686, 18.568], [6.691, 10.852, 20.082], [6.52, 6.666, 20.323], [6.767, 1.948, 23.97], [6.765, 0.691, 22.388], [10.43, 9.833, 18.733], [1.513, 0.652, 24.342], [6.137, 3.793, 14.965], [6.762, 8.665, 22.571], [4.852, 10.158, 20.746], [2.587, 8.677, 17.677], [1.126, 2.272, 20.498], [2.938, 1.311, 20.502], [1.526, 10.317, 17.297], [10.072, 5.828, 20.298], [1.195, 3.373, 18.748], [3.252, 5.942, 22.379], [7.156, 3.481, 19.626], [8.518, 4.53, 22.864], [8.511, 5.904, 24.331], [3.225, 3.207, 19.374], [5.283, 4.723, 20.721], [8.52, 0.652, 24.34], [5.015, 0.652, 24.344], [5.012, 9.782, 22.871], [8.346, 5.226, 17.105], [3.261, 0.69, 22.387], [7.857, 2.731, 14.767], [10.267, 3.415, 22.582], [3.258, 7.193, 23.964], [1.515, 4.532, 22.867], [10.248, 0.74, 20.123], [10.266, 0.692, 22.383], [10.26, 8.666, 22.574], [5.018, 3.095, 24.39], [1.507, 8.345, 24.394], [8.505, 4.464, 20.8], [6.672, 8.559, 19.406], [0.463, 9.071, 16.068], [3.266, 1.945, 23.97], [3.677, 5.403, 13.163], [2.438, 5.715, 15.653], [2.061, 3.497, 16.842], [1.517, 3.094, 24.398], [5.012, 8.342, 24.392], [2.903, 0.754, 16.114], [5.628, 1.71, 15.735], [6.759, 7.195, 23.96], [1.492, 4.932, 20.634], [6.757, 5.941, 22.375], [3.467, 5.333, 20.129], [8.512, 9.783, 22.867], [10.266, 1.944, 23.971], [7.57, 3.268, 17.628], [8.846, 7.194, 17.397], [8.862, 8.54, 18.945], [6.768, 3.416, 22.577], [8.508, 8.345, 24.391], [4.581, 4.111, 16.511], [8.486, 7.126, 20.479], [1.51, 9.783, 22.868], [3.26, 8.666, 22.58], [0.474, 1.642, 18.127], [7.027, 5.481, 18.823], [1.511, 5.903, 24.341], [8.516, 3.095, 24.397], [8.585, 9.942, 20.666], [10.26, 7.197, 23.964], [4.355, 1.955, 17.582], [10.366, 2.425, 14.11], [5.681, 2.161, 19.89], [8.206, 9.673, 17.277], [7.571, 1.17, 16.726], [4.106, 0.885, 14.305], [6.97, 5.404, 15.784], [0.847, 4.276, 14.806], [2.885, 5.552, 18.178], [1.562, 10.301, 20.8], [8.65, 0.35, 14.76], [4.434, 9.041, 18.832], [8.313, 1.756, 19.739], [9.956, 5.444, 15.91], [0.332, 3.236, 11.774], [1.006, 7.01, 17.171], [4.474, 7.073, 19.924], [3.11, 0.495, 18.726], [8.871, 8.601, 15.382], [5.888, 10.827, 18.146]]}, "notes_on_the_results": {"known_limit": "Where our DFT code holds a lanthanide's 4f shell in the core, it uses pslibrary's PAW files with an added f projector. That projector was set by agreement with VASP, so a repeat in VASP isn't wholly independent. "}, "run_times": ["melt and quench of 2 cells with the learned potential PET-MAD, 64 runs (164 atoms): 2,642 to 5,636 s each on 4 vCPUs (AMD EPYC, Intel Xeon).", "r²SCAN relaxation in our DFT code, 128 runs (164 atoms): 145 to 1,518 s each on 16 vCPUs (AMD EPYC, Intel Xeon).", "HSE06 single point in our DFT code, 4 runs (164 atoms): 459 to 726 s each on 16 vCPUs (AMD EPYC)."]}